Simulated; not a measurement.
{"formula": "CuPd3O6", "space_group": "Cmmm", "property": "band gap", "method": {"name": "HSE06, without phonons or spin–orbit coupling", "program": "dft", "known_error": "In our tests on nine magnetic oxides of copper, HSE06's gap was always wider than the measured one, by 1.4 eV on average."}, "notes": ["Whether the gap is direct is judged in the zone of the magnetic cell, which is twice as large as the crystal's primitive cell and folds its bands.", "The remaining notes are on the crystal's structure and ground state.", "Without a U, r²SCAN can turn an insulating oxide or halide with moments into a metal.", "r²SCAN can give a metal moments that are too large, or that the real one lacks, and can choose the wrong order."], "structure": {"cell": {"a": 7.172, "b": 9.892, "c": 3.082}, "sites": [["Cu", "2a", 0, 0, 0], ["Pd", "2b", 0.5, 0, 0], ["Pd", "4f", 0.25, 0.25, 0.5], ["O", "4j", 0, 0.1427, 0.5], ["O", "8p", 0.2048, 0.3723, 0]], "relaxed_in": "r²SCAN", "starting_structure": "a calculated one from the Open Quantum Materials Database"}, "values": {"band_gap_eV": 0.7, "gap_type": "indirect", "least_direct_gap_eV": 0.78, "sizes_of_the_largest_moments_within_atomic_spheres_μB": {"Cu": 0.77}}, "ground_state": {"method": "r²SCAN", "program": "dft", "energy_above_hull_meV_per_atom": 0, "band_gap_eV": 0.0, "magnetic_order": "antiferromagnetic"}, "notes_on_the_results": {"notes": ["The structure was relaxed as a metal's, since r²SCAN leaves it no gap."]}, "run_times": {"this_property": ["HSE06 single point with band energies, 2 runs (20 atoms, 75 k-points, spin-polarised): 1.7 min (bands at 5 k-points) and 1.8 min (bands at 4 k-points) on 16 vCPUs (AMD EPYC).", "PBEsol+U single point, 2 runs (20 atoms, 16 k-points, spin-polarised): 11 to 13 s each on 4 vCPUs (AMD EPYC).", "PBEsol+U search for the lowest filling of the orbitals (20 atoms, 16 k-points, spin-polarised, light settings): 16 s on 4 vCPUs (AMD EPYC).", "HSE06 single point with band energies (20 atoms, 75 k-points, bands at 5 k-points, spin-polarised): 6.3 min on 16 vCPUs (AMD EPYC).", "Together these used 2.7 vCPU-hours."]}}